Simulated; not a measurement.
{"formula": "MgCr4S8", "space_group": "R-3m", "property": "electric field gradients and quadrupole couplings", "method": {"name": "r²SCAN", "program": "dft", "known_error": "In our tests on 74 crystals, none a known magnet or with a U, 83 quadrupole couplings lay typically 10% from the measured ones, but small ones can be far off, and in four salts with nearly degenerate d orbitals Fe's Mössbauer splittings were mostly 1.6 to 3 times too large."}, "notes": ["The gradients are for atoms at rest. Vzz is the tensor's principal value of largest size. A coupling is the size of eQVzz/h, for the isotope's tabulated quadrupole moment Q (Stone, IAEA, INDC(NDS)-0833, 2021). A site's number counts its element's sites in the structure's order.", "The gradients are those of the magnetic state, whose order, uneven filling of the orbitals or slight distortion can give a site a gradient or an asymmetry that the structure's symmetry forbids. Where it makes a site's atoms differ, the largest is given. An NQR line leaves out the hyperfine field of that order, which would split it.", "The remaining notes are on the crystal's structure and ground state.", "Without a U, r²SCAN can turn an insulating sulfide or selenide with moments into a metal, as r²SCAN did GaV₄S₈ in our tests, though most such metals had no gap in HSE06 either.", "r²SCAN can give a metal moments that are too large, or that the real one lacks, and can choose the wrong order."], "caution": "Some of these results are doubtful; see the notes after them.", "structure": {"cell": {"a": 6.962, "c": 16.999}, "sites": [["Mg", "3a", 0, 0, 0], ["Cr", "3b", 0, 0, 0.5], ["Cr", "9e", 0.5, 0, 0], ["S", "6c", 0, 0, 0.2574], ["S", "18h", 0.1576, 0.8424, 0.5853]], "relaxed_in": "r²SCAN", "starting_structure": "a calculated one from the Materials Project"}, "values": {"sites": {"Mg": {"Vzz_1e21_V_per_m2": -0.23, "asymmetry": 0.0, "Vzz_axis": "along c", "isotope": "25Mg", "quadrupole_coupling_size_MHz": 1.09, "highest_NQR_line_MHz": 0.328}, "Cr1": {"Vzz_1e21_V_per_m2": -0.96, "asymmetry": 0.0, "isotope": "53Cr", "quadrupole_coupling_size_MHz": 3.47, "highest_NQR_line_MHz": 1.73}, "Cr2": {"Vzz_1e21_V_per_m2": 0.88, "asymmetry": 0.82, "isotope": "53Cr", "quadrupole_coupling_size_MHz": 3.2, "highest_NQR_line_MHz": 1.77}, "S1": {"Vzz_1e21_V_per_m2": -1.95, "asymmetry": 0.0, "isotope": "33S", "quadrupole_coupling_size_MHz": 3.27, "highest_NQR_line_MHz": 1.64}, "S2": {"Vzz_1e21_V_per_m2": -2.46, "asymmetry": 0.07, "isotope": "33S", "quadrupole_coupling_size_MHz": 4.12, "highest_NQR_line_MHz": 2.06}}}, "ground_state": {"method": "r²SCAN", "program": "dft", "energy_above_hull_meV_per_atom": 96, "magnetic_order": "ferromagnetic"}, "notes_on_the_results": {"notes": ["At Cr1, Cr2, S1 and S2, a coarser mesh of k-points may change the gradient by up to a quarter, or by 0.04 × 10²¹ V/m² where it is small.", "Where the asymmetry is near 1, Vzz's sign and axis say little.", "The remaining notes are on the crystal's structure and ground state.", "Another structure of this formula, one from the Materials Project in space group F-43m, lies 15 meV per atom below the crystal."]}, "run_times": {"this_property": ["r²SCAN single point with electric field gradients, 2 runs (13 atoms, spin-polarised): 12 s (7×7×7 k-mesh) and 29 s (9×9×9 k-mesh) on 16 vCPUs (AMD EPYC)."]}}